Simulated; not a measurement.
{"formula": "OsCl4", "space_group": "Cmmm", "property": "band gap and magnetic moments under pressure", "method": {"name": "r²SCAN+rVV10, from cells of slightly less and more volume with the shape and atoms relaxed, at 0 K", "program": "dft", "known_error": "In our tests of r²SCAN on nine mostly stiff crystals without moments, the gap's dE/d ln V was on average 1.0 eV from the measured one and its dE/dP 7 meV per GPa, though a soft crystal's error per GPa can be many times that, and those tests say nothing of a magnet's slopes."}, "notes": ["Its molecules, chains or layers are only weakly bound to one another, so the modulus, and any slope per GPa, is rough.", "The slopes leave out spin–orbit coupling, which can change them.", "The remaining notes are on the crystal's structure and ground state.", "Without a U, the gap in r²SCAN+rVV10 of a compound with moments on an open d shell can be several times too narrow.", "The magnetic orders were compared without spin–orbit coupling, which is strong on Os, and can change which is lowest.", "r²SCAN+rVV10 can choose the wrong magnetic order, or give one to a crystal that really has none."], "caution": "Some of these results are doubtful; see the notes after them.", "structure": {"cell": {"a": 7.949, "b": 8.169, "c": 3.585}, "sites": [["Os", "2a", 0, 0, 0], ["Cl", "4g", 0.2846, 0, 0], ["Cl", "4j", 0, 0.1911, 0.5]], "relaxed_in": "r²SCAN+rVV10", "starting_structure": "a calculated one from the Materials Project"}, "values": {"gap_slope_with_pressure_meV_per_GPa": -77.5, "gap_slope_with_log_volume_eV": 1.41, "least_direct_gap_slope_with_log_volume_eV": 1.46, "log_moment_slope_with_log_volume": 0.19, "hydrostatic_bulk_modulus_GPa": 18.2}, "ground_state": {"method": "r²SCAN+rVV10", "program": "dft", "energy_above_hull_meV_per_atom": 0, "band_gap_eV": 0.91, "band_gap_with_spin_orbit_eV": 0.9, "magnetic_order": "antiferromagnetic"}, "notes_on_the_results": {"notes": ["With 2% less and more volume (steps of 0.02 in ln V), and the shape and atoms relaxed, in the same magnetic order, the pressure changes by +0.40 and −0.33 GPa, which is a bulk modulus of 18.2 GPa. Each 1% of volume changes a by 0.28%, b by 0.66% and c by 0.06%.", "The r²SCAN+rVV10 gap changes by −29 meV when squeezed and by +28 meV when stretched, so dE/d ln V is 1.41 eV and dE/dP is −77.5 meV per GPa.", "The least direct gap changes by −30 meV when squeezed and by +29 meV when stretched, so its dE/d ln V is 1.46 eV and its dE/dP is −80.3 meV per GPa.", "The integral of the spin density's size, which is 0.42 μB per atom, changes by −0.40% when squeezed and by +0.36% when stretched, so d ln m/d ln V is 0.19.", "In this method a strain lowers the structure's energy, so it is mechanically unstable, and these results are for it with its symmetry kept.", "The remaining notes are on the crystal's structure and ground state.", "Learned potentials relaxed some other structures of this formula and put them higher, and DFT didn't calculate them, so one may still be lower.", "By the formula's charges, its Os has four 5d electrons, and in an octahedron spin–orbit coupling usually leaves such an ion with no moment (J = 0). So the real crystal may well have no moments on Os, and no order of them. In our tests K₂OsBr₆ and Ba₂YIrO₆ kept their moments even with the coupling, though both are really non-magnetic (Warzanowski et al., doi:10.1103/PhysRevB.108.125120, 2023; and Hammerath et al., arXiv:1707.06027, 2017)."]}, "run_times": {"this_property": ["r²SCAN+rVV10 relaxation in a fixed cell, 8 runs (10 atoms, 192 k-points, spin-polarised): from 10 s (2 steps) to 16 s (4 steps) on 16 vCPUs (AMD EPYC), summing to 1.7 min.", "r²SCAN+rVV10 single point with band energies, 3 runs (10 atoms, 192 k-points, bands at 55 k-points, spin-polarised): 10 to 13 s each on 16 vCPUs (AMD EPYC), summing to 35 s.", "Together these used 37 vCPU-minutes."]}}